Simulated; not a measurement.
{"formula": "AgInO2", "space_group": "R-3m", "property": "a calculation that gave no result", "of": "the paramagnet's gap, local moments and mass enhancement, from its d electrons' repulsion", "method": {"name": "DFT+DMFT, starting from the crystal as relaxed in r²SCAN", "program": "Quantum ESPRESSO 7.5", "settings": {"double_counting": "following", "bands": "pbesol", "kelvin": 600, "anion_u": true}, "in_general": "Dynamical mean-field theory solves open d shells' density–density repulsion by quantum Monte Carlo, without magnetic order, spin–orbit coupling or correlations between atoms. It starts from DFT, with a fixed U lowering anions' p levels. U is from linear response (±0.5 eV), and J 70% of the atom's. Gaps are mostly within 1 eV of measurement (Fe₂O₃'s is nearly doubled), γ within about threefold. Some Mott insulators stay metallic. This calculation starts from PBEsol's bands. In our tests its gaps on r²SCAN's and PBEsol's bands differed by up to about 0.8 eV, either way. On r²SCAN's its γ was lower in 9 of 10 metals, typically by 15%, and so further below measurement in 8. On r²SCAN's bands over a third of the high-spin oxides of Mn, Fe and Co didn't settle, and so got no values. On PBEsol's, the fluoride MnF₂'s gap is 2 to 4 eV too narrow. Quantum ESPRESSO gives the bands and U. TRIQS gives the orbitals and lattice sums, and w2dynamics the Monte Carlo, which TRIQS repeats. Our own scripts run the loop, fit the self-energy, and derive gaps, masses and γ."}, "notes": ["Its times may leave out other runs that it had begun."], "structure": {"cell": {"a": 3.284, "c": 18.951}, "sites": [["Ag", "3a", 0, 0, 0], ["In", "3b", 0, 0, 0.5], ["O", "6c", 0, 0, 0.11]], "relaxed_in": "r²SCAN", "starting_structure": "a measured one from the Crystallography Open Database"}, "notes_on_the_results": {"notes": ["In PBEsol without spin, the d shell of Ag has under 0.25 states in the nearest 1.5 eV of the filled bands or of the empty ones. That is this method's cut-off, so it finds no open shell to correlate."]}, "run_times": {"this_calculation": ["Quantum ESPRESSO, PBEsol ground state with its orbital projections (4 atoms): 6 s on 16 vCPUs (Intel Xeon)."]}}